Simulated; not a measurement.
{"formula": "Cd2GaSbO6", "space_group": "R3", "property": "band gap", "method": {"name": "HSE06, without phonons or spin–orbit coupling, but for the values that name the coupling", "program": "dft", "known_error": "In our tests on 31 oxides and halides of Zn, Cd, Ga, In, Ge, Sn or Sb, HSE06's gap was nearly always narrower than the measured one, by 0.55 eV on average."}, "notes": ["The change that spin–orbit coupling makes to the gap is from HSE06 made self-consistent with it."], "structure": {"cell": {"a": 5.413, "c": 13.464}, "sites": [["Cd", "3a", 0, 0, 0], ["Cd", "3a", 0, 0, 0.4998], ["Ga", "3a", 0, 0, 0.2391], ["Sb", "3a", 0, 0, 0.7376], ["O", "9b", 0.0733, 0.3385, 0.8166], ["O", "9b", 0.0741, 0.7334, 0.316]], "relaxed_in": "r²SCAN", "starting_structure": "a calculated one from the Alexandria database"}, "values": {"band_gap_eV": 2.74, "gap_type": "direct", "valence_top_at": "Γ", "conduction_bottom_at": "Γ", "least_direct_gap_eV": 2.74, "band_gap_with_spin_orbit_eV": 2.73, "least_direct_gap_with_spin_orbit_eV": 2.73}, "ground_state": {"method": "r²SCAN", "program": "dft", "energy_above_hull_meV_per_atom": 35, "band_gap_eV": 1.73, "band_gap_with_spin_orbit_eV": 1.73, "magnetic_order": "none"}, "run_times": {"this_property": ["HSE06 single point with band energies (10 atoms, 98 k-points, bands at 2 k-points): 29 s on 16 vCPUs (Intel Xeon).", "HSE06 single point (10 atoms, 3×3×3 k-mesh): 4 s on 16 vCPUs (Intel Xeon).", "HSE06+SOC single point (10 atoms, 3×3×3 k-mesh): 30 s on 16 vCPUs (Intel Xeon).", "Together these used 17 vCPU-minutes."]}}